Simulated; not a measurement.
{"formula": "ScNbB4", "space_group": "Immm", "property": "dilute substitutional solute", "of": {"solute": "Hf"}, "method": {"name": "r²SCAN supercell, relaxed in a fixed cell and corrected for its strain", "program": "dft", "known_error": "In pure non-magnetic metals, plain r²SCAN missed 22 measured heats of solution by 0.13 eV on average and up to 0.5, 32 changes of volume by 0.6 Å³ and up to 3.8, with transition metals' the worst, and 18 bindings with a vacancy by 0.07 eV and up to 0.2, and all three heats at saturation were 0.3 to 0.7 eV too high; no compound was checked."}, "notes": ["One atom of Hf took the place of one of Nb or Sc or B in a supercell of 96 atoms that repeats every 10.7 Å, and the atoms were relaxed in the fixed cell. Each of three unlike sites was calculated."], "values": {"replaces": "Nb", "heat_of_solution_from_its_element_eV": -3.41, "chemical_potential_of_the_replaced_atom_for_that_heat_from_its_element_eV": -2.84, "heat_of_solution_at_saturation_eV": -0.2, "change_of_volume_Å3_per_solute_atom": 2.4}, "structure": {"cell": {"a": 3.1, "b": 5.367, "c": 6.822}, "sites": [["Sc", "2a", 0, 0, 0], ["Nb", "2c", 0.5, 0.5, 0], ["B", "8l", 0, 0.3347, 0.2512]], "relaxed_in": "r²SCAN", "starting_structure": "a calculated one, made by putting other elements into a structure from the Materials Project or the Crystallography Open Database and relaxing it with the learned potential PET-OMat"}, "ground_state": {"method": "r²SCAN", "program": "dft", "energy_above_hull_meV_per_atom": 16, "magnetic_order": "none"}, "notes_on_the_results": {"notes": ["Its heat of solution on Nb is −3.41 eV, counted from hcp Hf (space group P6_3/mmc), so dissolving it gives off heat. That is for the growth of the host that favours the solute most, with a chemical potential, counted from the element at 0 K, of −2.84 eV for Nb, in equilibrium with solid Sc₂NbB₆ from Alexandria and solid ScB₁₂ from the Materials Project. The heat would be −3.29 eV on Sc and 9.16 eV on B, in the growth that favours each. So those differences needn't be site preferences. The Hf prefers the site of Nb to that of Sc by 0.54 eV where the host is grown poorest in Nb or B, and the site of Sc to that of Nb by 0.28 eV where it is poorest in Sc. At saturation the heat on Nb is −0.20 eV, with chemical potentials, counted from the elements at 0 K, of −3.22 eV for Hf and −2.85 eV for Nb, in equilibrium with solid Sc₂NbB₆ from Alexandria and solid ScHf₂B₆ from Alexandria. That heat depends on how stable solid Sc₂NbB₆ and solid ScHf₂B₆ really are, for which only a predicted structure was used. With little or no cost even then, it may dissolve far beyond the dilute limit, or form a compound that isn't listed.", "With the Hf on Nb, relaxing moves the nearest atoms: 12 B by 0.01 Å outwards. The Hf stays on the site, and as nearest neighbours has 12 B at 2.48 Å. By the cell's stress and the host's bulk modulus, each atom of Hf would swell the crystal by 2.4 Å³, or 25% of a mean atom's volume. This state has no moments, and no run started with one on the solute.", "On Sc the Hf would change the volume by +0.4 Å³, and has 12 B at 2.48 Å. On B it would change the volume by +21.6 Å³, ends 0.54 Å off the site, and has 3 B at 2.11 to 2.17 Å, 1 Sc at 2.36 Å and 2 Nb at 2.47 Å.", "No site between the atoms was calculated. Each cell was relaxed again after the Hf had been pushed 0.3 Å off its place, so that no symmetry could hold it. That gained no more than 0.02 eV. A lower form may still have been missed. Zero-point motion and the entropy of vibrations are left out.", "The remaining notes are on the crystal's structure and ground state.", "The crystal lies 16 meV per atom above another structure of this formula, one from our own calculations in space group P6/mmm."]}, "run_times": {"this_property": ["Choice of a supercell: 2 s on 16 vCPUs (AMD EPYC).", "r²SCAN single point, 9 runs: from 21 s (6 atoms, 3,072 k-points) to 4.4 min (96 atoms, 192 k-points) on 16 vCPUs (Intel Xeon), summing to 14 min.", "r²SCAN relaxation in a fixed cell, 9 runs (96 atoms, 3×3×3 k-mesh): from 19 s (4 steps) to 3.8 min (8 steps) on 16 vCPUs, summing to 13 min.", "Together these used 7.0 vCPU-hours.", "Its runs, timed or not, include those on the perfect crystal, but not any shared ones behind its elements' energies and its competing phases."]}}